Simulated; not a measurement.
{"formula": "YCoRh2C", "space_group": "P4/mmm", "property": "magnetic ground state among collinear orders", "method": {"name": "r²SCAN", "program": "dft", "known_error": "On metals of V to Ni other than oxides and halides in our tests, it told rightly whether a magnet has a net moment or is an antiferromagnet in 82 of 96, made strong magnets' net moments 14% too large on average, and gave moments to 13 of 22 that have no magnetic order. Its competing phases and elements may have used any of our builds. Put on one zero, their energies agreed within 0.13 meV per atom in nine of ten, but about one magnetic run in fifty ended in another state."}, "notes": ["The moments are spins alone, and a site's is that within a sphere whose radius is about 0.4 of its atom's shortest bond.", "r²SCAN puts the magnetic metals Cr, Fe and Co too low in energy beside many of their compounds, so one that has been made can seem unstable, most of all where that element is among its competing phases.", "Plain r²SCAN's moments in the antiferromagnetic metals that we tested were about right where the measured ones are large, but 1 to 2 μB too high where those are about 2 μB or less. Plain r²SCAN also gives moments, small or large, to many metals that have no magnetic order."], "caution": "Some of these results are doubtful; see the notes after them.", "structure": {"cell": {"a": 4.179, "c": 3.885}, "sites": [["Y", "1a", 0, 0, 0], ["Co", "1c", 0.5, 0.5, 0], ["Rh", "2e", 0, 0.5, 0.5], ["C", "1d", 0.5, 0.5, 0.5]], "relaxed_in": "r²SCAN", "starting_structure": "a calculated one from the Alexandria database"}, "values": {"magnetic_order": "antiferromagnetic", "kind_of_order_is_decided_in_this_method": true, "net_moment_μB_per_formula_unit": 0.0, "site_moments_μB": {"Co": [0.97, -0.97]}, "list_of_orders": [{"order": "the ground state's order (spins opposed in all of the Co–Co pairs at 3.91 Å and all at 4.18 Å)", "energy_meV_per_magnetic_atom": -17.8}, {"order": "spins opposed in all of the Co–Co pairs at 3.91 Å and 3/4 at 4.18 Å", "energy_meV_per_magnetic_atom": -16.2}, {"order": "spins opposed in all of the Co–Co pairs at 3.91 Å and half at 4.18 Å", "energy_meV_per_magnetic_atom": -14.0}, {"order": "parallel spins", "energy_meV_per_magnetic_atom": 0}]}, "ground_state": {"method": "r²SCAN", "program": "dft", "energy_above_hull_meV_per_atom": 129}, "notes_on_the_results": {"notes": ["By their coarse meshes of k-points, the list's energies can be several meV off.", "Spins are opposed in all of the Co–Co pairs at 3.89 Å and in all at 4.18 Å. The spins form alternating (111) layers, 2.4 Å apart.", "This is the lowest state found from eight collinear starts. The list's distances and energies, per Co, are from rougher runs with fewer k-points, on the structure relaxed from parallel spins. With the two compared states relaxed and with the full k-points, this state lies 16.7 meV per Co below parallel spins. The list leaves out further states, from +7.2 up."]}}